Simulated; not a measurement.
{"formula": "Ti2O3", "space_group": "Pnma", "property": "refractive index and optical absorption", "method": {"name": "r²SCAN+U by independent particles, moved to HSE06's gap, without excitons, local fields, phonons or spin–orbit coupling", "program": "dft", "known_error": "We have no test on magnets, and in our tests on 54 other crystals with direct gaps over 1.2 eV, it missed the refractive index measured below the gap by 3% on average."}, "notes": ["In a magnet one shift for all transitions is crude, and those within an ion's own shell, which colour many such crystals, are missing. Its magnetic order, with its orbitals, has less symmetry than the given structure, and so adds to any difference between polarisations. Domains, or warmth, would average that part out.", "HSE06 can hold up moments and open a false gap in a compound that is really a metal, as many with one d electron or a mixed valence are.", "The onsets share the error of HSE06's gap. In our tests on seven magnetic oxides of Ti or V, HSE06's gap was 0.9 to 2.2 eV wider than the measured one.", "The remaining notes are on the crystal's structure and ground state.", "A real form can lie above another if it is made at high pressure or temperature. DFT can also misrank two forms, as r²SCAN puts rutile above anatase, and hcp Co above bcc.", "r²SCAN+U can choose the wrong magnetic order, or give one to a crystal that really has none.", "A U can give moments to a compound with one d electron that really has none, as it does the metal SrVO₃, and VO₂, whose ions really pair."], "caution": "Some of these results are doubtful; see the notes after them.", "values": {"refractive_index_at_long_wavelengths": 3.12, "electronic_permittivity": 9.71, "refractive_index_at_589_nm": 4.22, "refractive_index_at_589_nm_by_polarisation": {"along a": 4.14, "along b": 4.55, "along c": 3.96}, "birefringence_at_long_wavelengths": 0.418, "birefringence_at_589_nm": 0.648, "abbe_number": null, "onset_of_direct_absorption_at_1_per_μm_eV": 1.64, "onset_above_band_gap_eV": 0.19, "onset_of_direct_absorption_at_10_per_μm_eV": 1.79, "direct_absorption_at_589_nm_per_μm": 23, "efficiency_of_an_ideal_solar_cell_0.5_μm_thick_by_direct_absorption_percent": 27.7}, "measured": ["Measured on Ti2O3 (R-3c): electronic permittivity 27.7 (along c, IR reflectance oscillator fit).", "Measured on Ti2O3 (R-3c): electronic permittivity 31.2 (in the basal plane, IR reflectance oscillator fit)."], "structure": {"cell": {"a": 7.846, "b": 2.881, "c": 8.173}, "sites": [["Ti", "4c", 0.0249, 0.25, 0.1841], ["Ti", "4c", 0.1926, 0.25, 0.5173], ["O", "4c", 0.1213, 0.25, 0.9471], ["O", "4c", 0.29, 0.25, 0.1893], ["O", "4c", 0.4436, 0.25, 0.8749]], "relaxed_in": "r²SCAN+U (U = 1.4 eV on Ti)", "starting_structure": "a calculated one from the Materials Project"}, "ground_state": {"method": "r²SCAN+U", "program": "dft", "energy_above_hull_meV_per_atom": 63, "magnetic_order": "antiferromagnetic"}, "notes_on_the_results": {"notes": ["Every transition is moved up by 0.56 eV, which makes the least direct gap 1.44 eV, as in HSE06. That is also its band gap.", "The transition across r²SCAN+U's least direct gap is forbidden or nearly so: its Kane energy 2|p|²/m is under 0.01 eV. The first transition at that point whose mean Kane energy is 1 eV or more lies 0.86 eV higher.", "Some polarisation reaches 1 per μm at 1.53 eV, and at 1.67 eV all of them do, a spread of 0.15 eV. By axis, it is first reached at 1.66 eV along a, 1.65 eV along b and 1.53 eV along c.", "Up to 8 eV, the mean ε₂, smoothed, has peaks of 15 at 2.4 eV and 3.8 at 4.2 eV.", "Light of 589 nm lies above the direct gap, so the index there is the real part of a complex one, which we haven't tested and which can change fast with the wavelength. The mean index doesn't rise from 656 nm to 486, where it is 4.00 and 3.07, so it has no Abbe number.", "Sunlight (AM1.5G) offers 31.2 mA/cm² above the band gap of 1.44 eV, of which a film 500 nm thick on a mirror, with no reflection at its front, absorbs 26.4. With only the radiative loss of a perfect absorber with that gap, a film's efficiency would be 27.7%.", "The order of its spins splits polarisations that the given structure makes alike, so the spread of the onsets is unsure, and the birefringence may owe something to that order.", "The remaining notes are on the crystal's structure and ground state.", "The crystal lies 63 meV per atom above another structure of this formula, one from OQMD in space group Immm."]}, "run_times": {"this_property": ["HSE06 single point with band energies (40 atoms, 24 k-points, bands at 1 k-point, spin-polarised): 45 min on 16 vCPUs (AMD EPYC).", "r²SCAN+U single point with independent-particle optics, 2 runs (40 atoms, 120 k-points, spin-polarised): 1.9 min (1 k-point for the optics, 128 empty bands) and 92 min (173 empty bands) on 16 vCPUs (AMD EPYC).", "Together these used 37 vCPU-hours."]}}